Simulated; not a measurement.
{"reaction": "GeMe3(NEtMe) → GeHMe3 + MeN=CHMe", "what": "β-Hydride elimination from NEtMe in (ethylmethylamino)trimethylgermane, in the gas", "ligands": {"Me": "methyl", "NEtMe": "ethylmethylamido"}, "about": "Each species is calculated as one uncharged molecule in vacuum, in its lowest form found, whatever its form in a real solid, liquid or vapour. Molecules are chosen to fill series, and some have never been made.", "series": ["β-Hydride elimination from NEtMe in MMe3(NEtMe), in the gas", "β-Hydride elimination from X in GeMe3X, in the gas", "β-Hydride elimination from NEtMe in Ge(NEtMe)Z3, in the gas"], "method": {"program": "The DFT code, in Gaussian basis sets, with all electrons and scalar relativity (X2C).", "structures": "Shapes, conformers and spins were searched with the learned potential OrbMol-v2. The lowest few of each spin were then relaxed in PBE0-D3(BJ), which also gave the harmonic vibrations. That used x2c-TZVPPall on C and H, and the energies' basis on other atoms.", "energies": "Single points on those structures, each with a search for lower electronic states, in x2c-TZVPPall (quadruple zeta from K on) with added diffuse functions, and with no counterpoise correction. Open shells are unrestricted, and so is a singlet where that lowers it. Each species has the spin that is lowest in ωB97M-V, which is the main method. ωB97M(2) is a double hybrid.", "CCSD(T)": "On restricted Hartree–Fock orbitals, in x2c-TZVPPall, plus MP2's change on going to x2c-QZVPPall with added diffuse functions. Hf to Hg instead have cc-pwCVTZ-PP and cc-pwCVQZ-PP, with core potentials. The valence is correlated, with any shells just under it, and the rest is frozen. It isn't extrapolated to a complete basis.", "thermal_terms": "An ideal gas at 1 bar, of rigid rotors with PBE0-D3(BJ)'s unscaled harmonic vibrations. The entropy of modes under about 100 cm⁻¹ is damped by Grimme's formula. Only one conformer counts, so entropies and free energies of floppy molecules are rough. All the methods share these terms, and the spin–orbit shift.", "charges_and_bond_orders": "Intrinsic charges and spin populations come from the DFT code's own form of intrinsic atomic orbitals, and bond orders are Wiberg–Mayer indices in similar orbitals.", "spin_orbit_coupling": "Only degenerate radicals' first-order lowering is counted, from their PBE0 orbitals, or for a free atom from the DFT code's built-in PBE atom."}, "check_against_measurements": "This kind of step is unchecked, as the check had no such case. On 16 measured enthalpies of reductive elimination (of H2, CH4, SiH4 or a halogen, mostly from groups 13 and 14), ωB97M-V is off by a mean of 11 kJ/mol (3.7%), and passes the marks that were set beforehand.", "check_of_the_search": "Of 139 random reactions that were searched again, with 2.5 times the effort and other random starts, 0 of 263 species and 2 of 32 saddles came out over 4 kJ/mol lower. The largest fall in a barrier was 41 kJ/mol (13%). The reaction enthalpies moved by a mean of 0.1 kJ/mol (0.04%). That leaves out 1 whose repeat hadn't ended.", "products_less_reactants": {"enthalpy_at_298_K_kJ_per_mol": {"ωB97M-V": 83.2, "PBE0-D3(BJ)": 87.9, "r²SCAN-D4": 79.3, "ωB97M(2)": 84.4, "CCSD(T)": 84.0}, "agreement": "The 5 values agree on its sign. They span 9 kJ/mol, or 10% of ωB97M-V's.", "its_parts_kJ_per_mol": {"ωB97M-V electronic energy": 99.2, "spin–orbit shift": 0.0, "PBE0-D3(BJ) zero-point energy": -16.9, "heating to 298 K": 0.9}, "PBE0-D3(BJ)_entropy_at_298_K_J_per_mol_K": 165, "ωB97M-V_Gibbs_energy_at_1_bar_kJ_per_mol": {"298 K": 34, "500 K": -1, "700 K": -36}, "D3(BJ)_dispersion's_part_of_PBE0's_value_kJ_per_mol": 20.0}, "barrier": {"path": "One step, in the reactant's spin, in which a hydrogen moves from the ligand's β carbon to the centre, through a four-membered ring. No other mechanism was searched, and one may be faster.", "search": "It's the lowest found in 16 tries with the learned potential OrbMol-v2, refined in PBE0-D3(BJ). It was followed downhill to both sides in PBE0-D3(BJ) too.", "check_against_measurements": "This reaction counts as unchecked, as the check had too few cases like it. A check on 9 measured activation energies (of β-hydride elimination from alkyls of B, Al and Ga, and of the decay of SiH4, Si2H6 and GeH4) missed its marks, as only 5 gave a saddle in PBE0. With ωB97M-V added for such saddles, 9 of the same cases give one, and ωB97M-V is off by a mean of 10 kJ/mol (6.3%), and most on Si2H6, whose saddle lies under its products. Its changes between like molecules are 83% off, and too few are clear for a verdict.", "from_the_separate_reactants_to_the_saddle_without_tunnelling": {"enthalpy_at_298_K_kJ_per_mol": {"ωB97M-V": 311.6, "PBE0-D3(BJ)": 303.8, "r²SCAN-D4": 292.1, "ωB97M(2)": 316.7, "CCSD(T)": 317.3}, "agreement": "The 5 values agree on its sign. They span 25 kJ/mol, or 8% of ωB97M-V's.", "its_parts_kJ_per_mol": {"ωB97M-V electronic energy": 331.3, "spin–orbit shift": 0.0, "PBE0-D3(BJ) zero-point energy": -19.9, "heating to 298 K": 0.2}, "PBE0-D3(BJ)_entropy_at_298_K_J_per_mol_K": 2, "ωB97M-V_Gibbs_energy_at_1_bar_kJ_per_mol": {"298 K": 311, "500 K": 311, "700 K": 310}, "D3(BJ)_dispersion's_part_of_PBE0's_value_kJ_per_mol": -0.8}, "saddle_in_PBE0-D3(BJ)": {"imaginary_wavenumber_cm⁻¹": 668, "breaking": [{"bond": "C–H", "length_Å": 2.08, "order": 0.18}, {"bond": "Ge–N", "length_Å": 2.011, "order": 0.55}], "forming": [{"bond": "Ge–H", "length_Å": 1.977, "order": 0.38}], "moving_hydrogen's_intrinsic_charge_e": -0.4, "centre's_intrinsic_charge_e": 1.02, "atoms_Å": "Ge 0.000 0.000 0.000; C 1.098 -0.768 -1.429; H 0.480 -1.250 -2.189; H 1.800 -1.475 -0.990; H 1.677 0.026 -1.906; C -0.456 -0.902 1.674; H 0.301 -1.654 1.888; H -1.447 -1.355 1.610; H -0.438 -0.172 2.483; C -1.778 0.103 -0.914; H -2.565 0.505 -0.273; H -2.075 -0.912 -1.195; H -1.730 0.703 -1.825; C 1.960 3.432 1.049; C 1.369 2.285 0.321; N 0.108 1.989 0.272; C -0.887 2.701 1.029; H 2.975 3.174 1.350; H 2.028 4.295 0.378; H 1.386 3.721 1.927; H 1.721 0.324 0.916; H 2.024 1.768 -0.363; H -1.869 2.464 0.624; H -0.876 2.403 2.085; H -0.750 3.783 0.973"}}, "rates": {"method": "Transition-state theory for this one path, with no tunnelling or recrossing. It's capped where the step or its reverse would outrun the collisions of hard spheres 5 Å across. It's the forward rate alone, in the high-pressure limit, so a small molecule at a reactor's pressure can be far slower, and a surface far faster. The rates aren't checked against measurements, and an error of 10 kJ/mol changes one 8-fold at 300 °C. The methods share their entropies, whose error can be tenfold too, and isn't in the spread.", "200 °C": {"log10_of_the_rate_per_s": {"ωB97M-V": -21.3, "PBE0-D3(BJ)": -20.5, "r²SCAN-D4": -19.2, "ωB97M(2)": -21.9, "CCSD(T)": -22.0}, "spread_across_methods_in_powers_of_ten": 2.8, "in_ωB97M-V": {"set_by": "the saddle", "ΔH_kJ_per_mol": 312, "log10_of_the_prefactor_of_exp(−ΔH/RT)_per_s": 13.1}}, "300 °C": {"log10_of_the_rate_per_s": {"ωB97M-V": -15.2, "PBE0-D3(BJ)": -14.5, "r²SCAN-D4": -13.5, "ωB97M(2)": -15.7, "CCSD(T)": -15.8}, "spread_across_methods_in_powers_of_ten": 2.3, "in_ωB97M-V": {"set_by": "the saddle", "ΔH_kJ_per_mol": 313, "log10_of_the_prefactor_of_exp(−ΔH/RT)_per_s": 13.2}}, "400 °C": {"log10_of_the_rate_per_s": {"ωB97M-V": -10.9, "PBE0-D3(BJ)": -10.3, "r²SCAN-D4": -9.4, "ωB97M(2)": -11.3, "CCSD(T)": -11.4}, "spread_across_methods_in_powers_of_ten": 2.0, "in_ωB97M-V": {"set_by": "the saddle", "ΔH_kJ_per_mol": 313, "log10_of_the_prefactor_of_exp(−ΔH/RT)_per_s": 13.3}}}, "species": [{"species": "GeMe3(NEtMe)", "name": "(ethylmethylamino)trimethylgermane", "formula": "C6H17GeN", "spin": "singlet", "starts_relaxed": {"by the learned potential": 32, "by DFT, until clearly higher": 2}, "in_PBE0-D3(BJ)": {"bonds_to_the_centre": [{"ligand": "Me", "count": 2, "distances_Å": {"Ge–C": 1.945}, "bond_order": 0.91, "relaxed_force_constant_N_per_m": 262, "ligand's_intrinsic_charge_e": -0.25}, {"ligand": "Me", "count": 1, "distances_Å": {"Ge–C": 1.957}, "bond_order": 0.87, "relaxed_force_constant_N_per_m": 247, "ligand's_intrinsic_charge_e": -0.27}, {"ligand": "NEtMe", "count": 1, "distances_Å": {"Ge–N": 1.849}, "bond_order": 0.84, "relaxed_force_constant_N_per_m": 307, "ligand's_intrinsic_charge_e": -0.34}], "angles_degrees": {"C–Ge–C": [109, 111], "C–Ge–N": [107, 112]}, "centre's_charge_e": {"intrinsic": 1.1, "Bader": 1.76}, "dipole_moment_D": 0.5, "highest_filled_level_eV": -5.77, "orbital_gap_eV": 5.51, "zero_point_energy_kJ_per_mol": 578.4, "entropy_at_298_K_J_per_mol_K": 477, "strongest_harmonic_infrared_bands_[cm⁻¹,km/mol]": [[835, 152], [1026, 60], [1252, 54], [2959, 84], [2999, 69]], "atoms_Å": "Ge 0.000 0.000 0.000; C 1.413 -0.958 -0.932; H 1.146 -2.012 -1.014; H 2.359 -0.886 -0.395; H 1.549 -0.557 -1.937; C -0.173 -0.649 1.838; H 0.782 -0.601 2.360; H -0.519 -1.684 1.841; H -0.898 -0.045 2.386; C -1.706 -0.212 -0.912; H -2.502 0.316 -0.386; H -1.977 -1.268 -0.962; H -1.637 0.182 -1.926; C 2.511 2.086 1.318; C 1.806 2.206 -0.029; N 0.418 1.800 -0.060; C -0.469 2.694 0.643; H 3.537 2.456 1.252; H 2.000 2.661 2.092; H 2.552 1.045 1.648; H 2.355 1.621 -0.772; H 1.860 3.249 -0.367; H -1.509 2.407 0.471; H -0.317 2.731 1.733; H -0.351 3.716 0.264"}}, {"species": "GeHMe3", "name": "trimethylgermane", "formula": "C3H10Ge", "spin": "singlet", "starts_relaxed": {"by the learned potential": 16, "by DFT, until clearly higher": 1}, "in_PBE0-D3(BJ)": {"bonds_to_the_centre": [{"ligand": "H", "count": 1, "distances_Å": {"Ge–H": 1.539}, "bond_order": 0.93, "relaxed_force_constant_N_per_m": 255, "ligand's_intrinsic_charge_e": -0.12}, {"ligand": "Me", "count": 3, "distances_Å": {"Ge–C": 1.95}, "bond_order": 0.93, "relaxed_force_constant_N_per_m": 259, "ligand's_intrinsic_charge_e": -0.25}], "angles_degrees": {"C–Ge–C": [110], "C–Ge–H": [109]}, "centre's_charge_e": {"intrinsic": 0.86, "Bader": 1.55}, "dipole_moment_D": 0.51, "highest_filled_level_eV": -8.25, "orbital_gap_eV": 8.06, "zero_point_energy_kJ_per_mol": 308.7, "entropy_at_298_K_J_per_mol_K": 348, "strongest_harmonic_infrared_bands_[cm⁻¹,km/mol]": [[601, 93], [845, 185], [863, 59], [2094, 179], [3147, 56]], "atoms_Å": "Ge 0.000 0.000 0.000; H 0.802 0.991 -0.862; C -1.352 0.980 1.007; H -0.884 1.719 1.659; H -1.932 0.293 1.624; H -2.035 1.498 0.332; C -0.859 -1.306 -1.164; H -1.434 -2.017 -0.569; H -0.113 -1.858 -1.738; H -1.536 -0.812 -1.862; C 1.216 -0.905 1.227; H 0.664 -1.613 1.847; H 1.983 -1.451 0.678; H 1.708 -0.184 1.881"}}, {"species": "MeN=CHMe", "name": "N-methylethanimine", "formula": "C3H7N", "smiles": "CC=NC", "spin": "singlet"}], "run_times": ["search over shapes, conformers and spins, with the learned potential OrbMol-v2, 3 runs (11 to 25 atoms): 27 to 239 s each on 4 vCPUs (AMD EPYC).", "PBE0-D3(BJ) relaxations and vibrations, in the DFT code (25 atoms): 302 s on 8 vCPUs (AMD EPYC).", "single points in four functionals, with PBE0's charges and bond orders, in the DFT code, 2 runs (25 atoms): 172 to 185 s each on 8 vCPUs (AMD EPYC).", "PBE0-D3(BJ) relaxations and vibrations, in the DFT code, 2 runs (11 to 14 atoms): 15 to 91 s each on 4 vCPUs (AMD EPYC).", "single points in four functionals, with PBE0's charges and bond orders, in the DFT code, 2 runs (11 to 14 atoms): 34 to 69 s each on 4 vCPUs (AMD EPYC).", "CCSD(T) in a triple-zeta basis, and MP2 in a quadruple-zeta one, in the DFT code, 2 runs (25 atoms): 508 to 523 s each on 32 vCPUs (AMD EPYC).", "CCSD(T) in a triple-zeta basis, and MP2 in a quadruple-zeta one, in the DFT code (14 atoms): 48 s on 16 vCPUs (AMD EPYC).", "CCSD(T) in a triple-zeta basis, and MP2 in a quadruple-zeta one, in the DFT code (11 atoms): 12 s on 8 vCPUs (AMD EPYC).", "search for the saddle point, with the learned potential OrbMol-v2 (25 atoms): 447 s on 4 vCPUs (AMD EPYC).", "PBE0-D3(BJ) saddle search and vibrations, in the DFT code (25 atoms): 672 s on 8 vCPUs (AMD EPYC)."]}